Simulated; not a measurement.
{"formula": "DyNiSb2", "space_group": "P4/nmm", "property": "Bader charges", "method": {"name": "r²SCAN, with Bader's analysis of the density", "program": "our DFT code", "known_error": "In our tests on ten compounds of lanthanides with 4f in the core, our DFT code's charge on the lanthanide was 0.03 to 0.08 e higher than VASP's, and no other element's differed by more."}, "notes": ["A Bader charge is not an oxidation state: in a salt it's usually smaller, and in an alloy it also counts how the atoms share the space.", "Our own script averages the atoms' charges, and gives any maximum of the density on a bond between two like atoms of a non-metal or metalloid to those atoms.", "Electrons between the atoms, as in an electride, count as an atom's unless the density has a maximum there.", "The values leave out spin–orbit coupling.", "The remaining notes are on the crystal's structure and ground state.", "Dy is calculated as trivalent, with its 4f electrons held in the core, so their moment and levels are left out. Its PAW file is pslibrary's, regenerated with an added f projector that was set by agreement with VASP.", "The ground state's values with spin–orbit coupling are our DFT code's without it, plus the changes that VASP finds in r²SCAN, since our DFT code can't add it with our PAW files that hold 4f electrons in the core."], "structure": {"origin_choice": 2, "cell": {"a": 4.331, "c": 9.403}, "sites": [["Dy", "2c", 0.25, 0.25, 0.2384], ["Ni", "2a", 0.75, 0.25, 0], ["Sb", "2b", 0.75, 0.25, 0.5], ["Sb", "2c", 0.25, 0.25, 0.8616]], "relaxed_in": "r²SCAN", "starting_structure": "a calculated one from the Materials Project"}, "values": {"mean_charges_e": {"Dy": 1.59, "Ni": -0.39, "Sb": -0.6}, "mean_basin_volumes_Å3": {"Dy": 17.1, "Ni": 14.3, "Sb": 28.4}}, "ground_state": {"method": "r²SCAN", "program": "our DFT code", "energy_above_hull_meV_per_atom": 62, "magnetic_order_without_4f_moments": "none"}, "run_times": {"this_property": ["Our DFT code, r²SCAN single point with Bader charges (8 atoms, 486 k-points): 29 s on 4 vCPUs (AMD EPYC)."]}}